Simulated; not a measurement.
{"formula": "DyTc2", "space_group": "P6_3/mmc", "property": "phonon-limited electrical resistivity", "method": {"name": "An attempt at harmonic phonons and their coupling to the electrons by linear response in r²SCAN, without spin–orbit coupling", "program": "our DFT code", "known_error": "In our tests, several metals that have been made had an imaginary phonon in PBEsol, and of the 48 that didn't, three had one in r²SCAN."}, "notes": ["The remaining notes are on the crystal's structure and ground state.", "Dy is calculated as trivalent, with its 4f electrons held in the core, so their moment and levels are left out. Its PAW file is pslibrary's, regenerated with an added f projector that was set by agreement with VASP."], "structure": {"cell": {"a": 5.349, "c": 8.81}, "sites": [["Dy", "4f", "1/3", "2/3", 0.0625], ["Tc", "2a", 0, 0, 0], ["Tc", "6h", 0.8288, 0.6576, 0.25]], "relaxed_in": "r²SCAN", "starting_structure": "a calculated one from the Materials Project"}, "values": {"resistivity_300K_microohm_cm": null}, "ground_state": {"method": "r²SCAN", "program": "our DFT code", "energy_above_hull_meV_per_atom": 0, "magnetic_order_without_4f_moments": "none"}, "notes_on_the_results": {"notes": ["No value is given. In r²SCAN it has an imaginary harmonic phonon, of 9.4i meV at q = (0.33, 0.33, 0) in the reciprocal axes of the cell that is given. The crystal may distort, or be held by its atoms' own motion, or the functional may be wrong. Over the two modes of that frequency, Tc has 99% of the atoms' mean square displacement. That displacement is 99% in the plane of a and b. Of the mean square motion between Tc and its nearest neighbours (Tc), 42% is along the bonds and the rest across them."]}, "run_times": {"this_property": ["Our DFT code, r²SCAN single point, 2 runs (12 atoms): 7 s (75 k-points) and 18 s (486 k-points) on 4 vCPUs (AMD EPYC).", "Our DFT code, r²SCAN relaxation, 2 runs (12 atoms, 5 steps): 13 s (245 k-points) and 15 s (486 k-points) on 16 vCPUs.", "Our DFT code, r²SCAN DFPT electron–phonon coupling with its ground state, Boltzmann resistivity and Eliashberg equations, stopped early after an imaginary phonon (12 atoms, 144 k-points, 18-point q-mesh): 4.2 min on 60 vCPUs (Intel Xeon).", "Together these used 4.3 vCPU-hours."]}}